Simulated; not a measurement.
{"formula": "LuHg", "space_group": "Pm-3m", "property": "phonon-limited electrical resistivity", "method": {"name": "Harmonic phonons and their coupling to the electrons by linear response in PBEsol, with spin–orbit coupling, and then the Boltzmann equation, whose result our own script scales to the converged plasma energy", "program": "dft", "known_error": "In our tests on 16 heavy metals it gave 0.6 to 1.3 times the measured resistivities, and typically 0.85 times."}, "notes": ["The mesh of phonons stands for a supercell 12 Å wide. The electrons' smearing of 0.4 eV, with which the phonons were calculated, can hide a weak charge-density wave. For the sums over the Fermi surface, the phonons and their coupling were interpolated onto a much denser mesh.", "The wire is a square one along an edge of the cubic cell, whose walls scatter every electron diffusely. Wires in other directions may differ: in our two tests on cubic metals, they gave up to 7% more in NiAl, and about twice as much in ReO₃.", "In our tests on 19 superconductors, which were without spin–orbit coupling, λ in PBEsol missed the value inferred from experiment by a factor of 1.4 on average.", "It's in PBEsol since we don't run r²SCAN's linear response with spin–orbit coupling."], "caution": "Some of these results are doubtful; see the notes after them.", "structure": {"cell": {"a": 3.618}, "sites": [["Lu", "1a", 0, 0, 0], ["Hg", "1b", 0.5, 0.5, 0.5]], "relaxed_in": "r²SCAN", "starting_structure": "a measured one from the Crystallography Open Database"}, "values": {"resistivity_300K_microohm_cm": 28, "resistivity_rise_300K_percent_per_K": 0.34, "resistivity_77K_microohm_cm": 6.3, "resistivity_of_8nm_wire_along_best_of_three_axes_300K_microohm_cm": 37, "current_weighted_mean_free_path_300K_nm": 4.9, "drude_lifetime_300K_fs": 7.3, "electronic_thermal_conductivity_by_wiedemann_franz_300K_W_per_m_K": 26, "plasma_energy_eV": 4.9, "root_mean_square_fermi_speed_1e6_m_per_s": 0.6, "states_of_both_spins_at_fermi_level_per_eV_per_atom": 0.59, "electron_phonon_coupling_lambda": 0.47, "transport_electron_phonon_coupling": 0.57, "phonon_energy_below_which_half_of_the_transport_coupling_lies_meV": 6.6, "phonon_energy_below_which_half_of_the_resistivity_at_77K_lies_meV": 6.3}, "ground_state": {"method": "r²SCAN", "program": "dft", "energy_above_hull_meV_per_atom": 0, "magnetic_order": "none"}, "notes_on_the_results": {"notes": ["The values aren't for the structure given, but for the one to which it relaxes again in PBEsol without spin–orbit coupling, where its volume is 2.3% smaller.", "In μΩ cm, the resistivity is 1207 times the transport coupling, λ_tr, over the square of the plasma energy in eV, times 0.99 for how fully 300 K excites the phonons, and times 0.99 for the rest: the current favours the states that scatter least, and the bands change within kT of the Fermi level. The rise with temperature and the value at 77 K are by Ziman's formula, which at 77 K lay 10 to 80% above the full Boltzmann equation in our tests.", "The mean free path isn't scaled to the converged plasma energy, and its convergence with the mesh for the Fermi surface wasn't checked. With an eighth of the points on the mesh for the Fermi surface, the resistivity comes out 1% lower, and the wire's differs by 1%. The full mesh's density of states is within 3% of the converged one. The phonons' own mesh wasn't refined."]}, "run_times": {"this_property": ["PBEsol single point (2 atoms, 256 k-points): 4 s on 4 vCPUs (Intel Xeon).", "PBEsol relaxation, 2 runs (2 atoms): 7 s (2,048 k-points, 5 steps) and 11 s (4,394 k-points, 4 steps) on 4 vCPUs (Intel Xeon).", "PBEsol+SOC DFPT electron–phonon coupling with its ground state, Boltzmann resistivity and Eliashberg equations (2 atoms, 864 k-points, 32-point q-mesh, 16,384-point fine k- and q-mesh): 13 min on 60 vCPUs (Intel Xeon).", "Together these used 13 vCPU-hours."]}}